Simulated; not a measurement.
{"formula": "Zr2Co", "space_group": "I4/mcm", "property": "relaxed structure and ground state", "method": {"name": "revPBE+D3", "program": "dft", "in_general": "The crystal is relaxed with density functional theory in a plane-wave PAW code, using revPBE+D3, with spin. That is revPBE, a GGA functional, with the D3(BJ) correction for dispersion forces. DFT starts from a learned potential's guess (PET-MAD or PET-OMat) where that lies near the starting structure, and from the starting structure too where the guess goes far. A few collinear magnetic orders are tried wherever a moment survives, and the relaxation keeps the starting symmetry unless such an order lowers it. All this is at 0 K, for perfectly ordered crystals, without zero-point energy, spin–orbit coupling or a Hubbard U."}, "structure": {"cell": {"a": 6.249, "c": 5.342}, "sites": [["Zr", "8h", 0.1678, 0.6678, 0], ["Co", "4a", 0, 0, 0.25]], "relaxed_in": "revPBE+D3", "starting_structure": "a measured one from the Crystallography Open Database", "before_relaxation": {"space_group": "I4/mcm", "cell": {"a": 6.364, "c": 5.518}, "sites": [["Zr", "8h", 0.1704, 0.6704, 0], ["Co", "4a", 0, 0, 0.25]]}}, "values": {"volume_Å3_per_atom": 17.38, "density_g_per_cm3": 7.69, "formation_energy_eV_per_atom": -0.283, "band_gap_eV": 0.0, "magnetic_order": "none"}, "measured": ["Measured at an unlisted temperature: a = 6.364 Å and c = 5.518 Å (Havinga et al., Journal of the Less-Common Metals 27, 169, 1972; COD 1524514). The relaxed volume is 6.7% smaller. In the measured cell, the relaxed fractional coordinates put every atom within 0.03 Å of its measured place."], "notes_on_the_results": {"notes": ["Relaxed Zr₂Co: space group I4/mcm, 6 atoms in the primitive cell, 17.38 Å³ per atom, 7.69 g/cm³", "Neighbours: Zr has 4 Co at 2.68 Å and 11 Zr at 2.97 to 3.40 Å. Co has 2 Co at 2.67 Å and 8 Zr at 2.68 Å.", "Formation energy: −0.283 eV per atom, from hcp Zr (space group P6_3/mmc) and ferromagnetic hcp Co (space group P6_3/mmc).", "Magnetism: no moments. No lower state came from starting with parallel or opposed spins.", "Band gap (revPBE+D3): none, so it is a metal. The density of states at the Fermi level, averaged over about 0.1 eV, is 1.35 per eV per atom."]}, "run_times": {"this_calculation": ["revPBE+D3 single point, 12 runs: from 3 s (6 atoms, 7×7×7 k-mesh, light settings) to 11 s (12 atoms, 144 k-points, spin-polarised, light settings) on 4 vCPUs, summing to 77 s.", "revPBE+D3 single point (12 atoms, 180 k-points, spin-polarised, light settings): 9 s on 16 vCPUs (AMD EPYC).", "revPBE+D3 relaxation (6 atoms, 7×7×7 k-mesh, 7 steps): 7 s on 4 vCPUs (AMD EPYC).", "revPBE+D3 single point with band energies (6 atoms, 8×8×8 k-mesh, bands at 197 k-points): 13 s on 4 vCPUs (AMD EPYC).", "s-dftd3, D3 dispersion energies at several volumes (6 atoms): 1 s on 4 vCPUs (AMD EPYC).", "Together these used 8.9 vCPU-minutes."]}}